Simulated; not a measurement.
{"formula": "MnCo2ZnN", "space_group": "P4/mmm", "property": "optical response and colour of a metal", "method": {"name": "r²SCAN", "program": "dft", "known_error": "In our tests on 21 metals, its reflectance near 633 nm missed the measured one by 4 percentage points in the median, but by 19 to 28 in copper, TiN and AuAl₂, and in an earlier test by 38 in VN."}, "notes": ["The spectrum is that of independent particles, without local fields or spin–orbit coupling. The free electrons' damping isn't calculated, but taken as 0.1 eV. The transitions between bands are smeared by 0.1 eV, and their lifetimes, which would smooth peaks and dips, are left out.", "A reflectance is a flat surface's at normal incidence, and the colour is that of its mirror reflection in daylight. They and ε are means over polarisations. The film is free-standing and has that mean ε, and the sunlight is AM1.5G. The sphere is far smaller than the wavelength, and a value for a range is a mean over photon energy. The dip is the lowest clear local minimum from 390 to 750 nm, and its place is only rough.", "These are the figures of the magnetic order that is given, and can change much with that order. The plasma energy and colour can be far off if the moments are false.", "The lowest plasmon is taken as the first energy at which ε₁ rises through zero with an ε₂ under 2, or under 5 if that zero is sharp. The strongest peak of energy loss can lie far higher.", "The remaining notes are on the crystal's structure and ground state.", "r²SCAN can give a metal moments that are too large, or that the real one lacks, and can choose the wrong order.", "r²SCAN puts the magnetic metals Cr, Fe and Co too low in energy beside many of their compounds, so this crystal's energy above the hull may be too high."], "structure": {"cell": {"a": 3.755, "c": 3.867}, "sites": [["Mn", "1a", 0, 0, 0], ["Co", "2e", 0, 0.5, 0.5], ["Zn", "1c", 0.5, 0.5, 0], ["N", "1b", 0, 0, 0.5]], "relaxed_in": "r²SCAN", "starting_structure": "a calculated one from the Open Quantum Materials Database"}, "values": {"unscreened_plasma_energy_of_free_electrons_eV": 3.83, "least_unscreened_plasma_energy_over_polarisations_eV": 3.16, "polarisation_of_plasmon_and_onset": "along c", "lowest_plasmon_eV": 7.58, "interband_onset_eV": null, "reflectance_percent": {"450 nm": 39, "550 nm": 44, "633 nm": 50, "650 nm": 52}, "permittivity_at_633_nm": {"ε1": 1.3, "ε2": 16}, "dip_in_reflectance": {"wavelength_nm": 450, "reflectance_percent": 39}, "interband_ε2": {"0.5 eV": 27, "0.75 eV": 31, "1 eV": 24, "1.25 eV": 17, "1.5 eV": 15, "2 eV": 15, "3 eV": 13, "5 eV": 9.2}, "colour_CIELAB": {"L*": 72, "a*": 4, "b*": 5, "C*": 6}, "sunlight_absorbed_by_an_opaque_piece_percent": 50, "daylight_through_a_10_nm_film_percent": 33, "width_of_hyperbolic_range_eV": 0.0, "absorption_of_a_small_sphere_in_water_um2_per_um3": {"400 to 700 nm": 16, "700 to 1350 nm": 6.1}, "mean_interband_ε2_from_800_to_2500_nm": 23}, "ground_state": {"method": "r²SCAN", "program": "dft", "energy_above_hull_meV_per_atom": 87, "magnetic_order": "ferromagnetic"}, "notes_on_the_results": {"notes": ["The free electrons' plasma energy is 3.83 eV (3.2 across c and 4.9 along c). The plasmon is given for light polarised along c, where the crystal conducts best. That polarisation's ε₁ first rises through zero at 2.28 eV, but with an ε₂ of 8.6 that is too damped to count as a plasmon. The lowest zero that is sharp, or has little loss, is the plasmon at 7.58 eV. By axis, the lowest plasmons are: none under 8 eV (a zero at 0.67 eV is too damped) across c and 7.58 eV (a zero at 2.28 eV is too damped) along c.", "Up to 8 eV, the mean ε₂ of the transitions between bands has a local peak of 10 at 5.9 eV. For light polarised along c, the ε₂ of the transitions between bands is already over 1 at 0.3 eV, the lowest energy that is looked at, so no onset is given. A clear window, in which it stays under 1 just above the plasmon, is looked for only where the plasmon lies under 5 eV.", "At 633 nm, by axis, ε is 3.8 + 19i across c and −3.7 + 11i along c. Depending on the polarisation, it reflects 50% across c and 52% along c, a contrast of 2 points.", "The absorption of a small sphere of it in water has no strong, clear peak between 0.5 and 5 eV, but rises to 45 μm² per μm³ by 5 eV. The sphere's plasmon needs ε₁ near −3.5 and a small ε₂.", "From 0.68 eV to 2.28 eV, ε₁ is negative for one polarisation and positive for another, and that is the widest of several such stretches. But to count as hyperbolic it has to be larger in size than ε₂ in both, and no such range is 0.05 eV wide. Within that stretch it comes nearest at 1.60 eV, where ε is 12 + 15i across c and −10 + 16i along c."]}, "run_times": {"this_property": ["r²SCAN single point with independent-particle optics (5 atoms, 1,600 k-points, 800-point k-mesh for the optics, 71 bands, k·p interpolation between the k-points, spin-polarised): 89 s on 4 vCPUs (AMD EPYC)."]}}